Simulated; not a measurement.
{"material": "amorphous SiO₂/largely crystalline HfO₂ with an oxide layer of 75% In and 25% Ti", "family": "dipole layers between amorphous silica and largely crystalline hafnia", "design": {"dopant": "In", "codopant": "Ti", "share": 25}, "added_cations_1e14_per_cm2": {"In": 5.44, "Ti": 1.81}, "method": "Learned potentials made this structure. NEP89 quenched the two films, and PET-MAD relaxed them, and then, with every mass set to 25 u, melted the middle of the stack at 5000 K, held it at 3200 K for 4.5 ps, cooled it to 1400 K in 9 ps and then to 100 K, and relaxed it. r²SCAN at 500 eV (PAW, Γ point, dipole correction) then relaxed it for up to 12 steps, towards 0.12 eV/Å. Atoms tagged 0 stayed where the potentials put them, and those tagged 2 moved as one body. The undoped stacks' and crystalline oxides' values were calculated beforehand in the DFT code, with the same PAW files. A threshold shift is the vacuum step of a blank, which is the same stack with a layer of HfO₂, less this stack's.", "check_against_measurements": "This method missed its check: for six elements, differences between mean shifts were 0.32 V off, where 0.25 was allowed and predicting no change gives 0.44. That supports a large change's direction, and not its size. The other quantities are unchecked. No measured shift was compared for In. Measured with Ti alone, in other stacks: about +0.25 V for 1 nm of its oxide (Maeng et al., Applied Physics Letters 96, 082905, 2010).", "limits": "There is no silicon channel, gate metal or fixed charge, and the layer was put at the interface by hand. The potentials have no explicit long-range electrostatics. PET-MAD's energies favour large dipoles more than r²SCAN's do, so it probably exaggerates differences between layers. The slab's free faces can set its gap. The melt's height is fixed by an assumed volume for each oxide, which the added thickness mostly repeats.", "note": "This is one small glass. Its step scatters from glass to glass by 0.6 to 1.2 V, depending on the layer, so only the mean of many is a prediction. A state's shares are as the DFT code divides it among the atoms, and another division would give other shares.", "zero_of_the_shifts": "The blank only adds HfO₂ to HfO₂, which should shift nothing, yet its vacuum step lies 0.26 ± 0.05 V from that of the stack with no layer, for an unknown cause. So the zero of these shifts is unsure by about that much, and those from the blank were mostly more negative than the measured ones. This layer's mean shift is negative from the blank and positive from the stack with no layer, so the calculation doesn't show which way it moves a threshold.", "threshold_shift_of_all_cells_V": {"mean": -0.043, "standard_error": 0.065, "cells": 127, "mean_from_the_stack_with_no_layer": 0.22}, "r2SCAN": {"vacuum_step_hafnia_less_silica_eV": -1.624, "slab_gap_eV": 3.494, "highest_filled_state_shares": {"O": 0.95, "Si": 0.01, "Hf": 0.02, "Ti": 0.0, "In": 0.01}, "lowest_empty_state_shares": {"O": 0.43, "Si": 0.02, "Hf": 0.06, "Ti": 0.25, "In": 0.25}, "threshold_shift_V": 0.242, "largest_force_left_eV_per_angstrom": 0.115, "dopants": {"In": {"effective_coordination_number": 4.52, "oxygen_bond_angstrom": 2.122, "share_of_its_oxygens_on_Si": 0.4, "share_of_its_oxygens_on_Hf": 0.6}, "Ti": {"effective_coordination_number": 3.78, "oxygen_bond_angstrom": 1.833, "share_of_its_oxygens_on_Si": 0.44, "share_of_its_oxygens_on_Hf": 0.33}}, "Si_O_Si_bridges": 41, "oxygens_on_one_Si": 14, "O_O_bonds": 0}, "structure_from_the_learned_potentials": {"cell_angstrom": [10.5, 10.5, 29.0], "elements": "O O O O O O O O Si O Si O O O Si O Si O O Si O Si O O Si Si Si O O O Si O O O Si O Si O O O Si O O O O O O O O Si Si Si Si O Si O O O O Si O O Si O Si O Si O O O Si Si Hf O O Hf Hf O O O O Hf O O O O O Hf O Hf O O O O Hf O O Hf O Hf O Hf O O O O O O Hf O O O O Hf Hf Hf O Hf O O Hf O O O Hf O Hf O O O Hf Hf O O Hf O Hf O O O Hf O Hf O O Ti O O O In O In O In O O Ti O O In In O O In O", "tags": "001010101101101100101000000111100101010101101000101000101111001110101011212122221212212111121121211212122211222212112122112122122122112111121211111111111111111111111", "positions_angstrom": [[5.346, 7.885, 5.541], [6.791, 5.822, 5.942], [7.239, 0.603, 10.547], [0.037, 2.566, 6.757], [8.934, 6.725, 11.844], [3.437, 4.273, 8.176], [0.104, 3.168, 12.013], [1.665, 0.792, 5.789], [5.375, 10.244, 13.23], [9.267, 9.825, 9.549], [1.586, 2.216, 6.551], [7.452, 5.229, 10.152], [0.117, 8.514, 13.506], [2.336, 8.826, 7.287], [7.634, 10.082, 9.324], [1.677, 3.448, 9.893], [7.77, 0.373, 6.39], [4.191, 5.452, 5.917], [6.239, 6.611, 12.174], [1.474, 7.513, 7.764], [5.651, 3.097, 12.064], [8.383, 5.905, 6.211], [7.542, 0.557, 7.985], [5.347, 9.317, 7.737], [9.937, 8.491, 6.001], [5.214, 8.133, 8.852], [2.143, 9.734, 5.926], [10.075, 1.822, 9.876], [1.875, 7.653, 16.408], [4.09, 8.105, 9.992], [0.409, 7.663, 17.119], [5.153, 6.782, 7.937], [8.458, 3.424, 8.076], [3.131, 2.976, 12.633], [2.932, 2.97, 8.991], [4.505, 0.673, 12.179], [5.375, 6.476, 6.34], [5.202, 0.381, 14.711], [8.534, 5.994, 7.836], [1.918, 7.978, 11.732], [9.028, 3.075, 6.578], [9.43, 0.169, 11.964], [9.878, 4.552, 9.814], [8.937, 9.77, 6.09], [4.28, 6.269, 14.062], [9.098, 7.178, 5.464], [3.725, 9.862, 5.485], [1.899, 6.135, 6.984], [6.726, 8.682, 9.497], [8.52, 4.809, 8.946], [5.613, 7.149, 13.602], [2.922, 4.879, 6.745], [5.168, 9.394, 6.109], [10.449, 7.977, 7.455], [7.892, 0.637, 12.032], [0.84, 8.941, 5.222], [3.267, 5.836, 11.152], [1.211, 10.489, 10.897], [4.175, 3.032, 18.978], [10.189, 0.324, 10.497], [6.382, 10.398, 5.676], [2.355, 1.893, 7.937], [2.804, 7.231, 10.554], [3.998, 2.369, 10.094], [6.866, 3.204, 13.109], [8.192, 1.866, 5.882], [4.255, 2.282, 11.722], [2.261, 3.598, 5.953], [1.728, 7.192, 9.32], [8.988, 4.465, 5.726], [0.173, 3.254, 10.423], [7.592, 5.84, 11.679], [3.922, 2.442, 23.353], [6.564, 2.546, 17.831], [2.633, 4.196, 23.723], [2.662, 5.952, 19.612], [1.257, 4.194, 22.253], [0.135, 9.445, 21.957], [7.914, 5.938, 21.762], [7.909, 9.44, 21.762], [2.376, 0.098, 14.576], [3.919, 9.442, 23.354], [2.469, 5.327, 17.71], [5.388, 5.944, 21.955], [5.073, 7.693, 23.774], [1.654, 4.251, 20.141], [2.661, 9.443, 21.77], [9.056, 9.944, 17.002], [2.19, 5.004, 15.171], [1.405, 1.299, 15.984], [10.311, 0.353, 15.857], [7.879, 7.691, 23.715], [0.646, 2.941, 15.137], [6.7, 7.792, 20.157], [1.256, 7.696, 22.255], [2.388, 0.078, 17.412], [2.628, 0.693, 23.725], [5.127, 1.081, 18.939], [1.89, 7.729, 19.94], [3.925, 5.942, 23.351], [4.984, 0.706, 17.029], [6.508, 4.194, 22.248], [3.471, 0.818, 19.905], [10.32, 7.695, 23.778], [5.075, 4.193, 23.776], [2.631, 7.696, 23.726], [9.501, 8.03, 16.235], [7.743, 4.593, 12.832], [9.168, 9.442, 23.346], [2.665, 5.946, 21.77], [0.137, 2.445, 21.957], [5.384, 9.445, 21.958], [6.745, 4.336, 20.081], [9.169, 2.444, 23.347], [8.328, 9.062, 19.792], [0.865, 4.492, 16.607], [5.071, 0.694, 23.778], [5.611, 4.364, 18.324], [7.878, 0.696, 23.711], [10.318, 0.694, 23.775], [2.22, 2.412, 19.519], [6.7, 0.712, 20.103], [7.88, 4.196, 23.724], [1.415, 2.716, 17.621], [6.501, 0.695, 22.246], [7.911, 2.452, 21.763], [2.258, 9.695, 19.292], [0.14, 5.946, 21.962], [10.322, 4.192, 23.777], [8.989, 0.361, 18.83], [1.254, 0.694, 22.253], [9.169, 5.942, 23.349], [9.52, 4.928, 15.494], [6.765, 7.112, 14.724], [6.503, 7.694, 22.245], [9.32, 7.425, 19.898], [5.635, 7.876, 18.405], [7.238, 5.94, 17.93], [1.108, 0.727, 20.059], [2.663, 2.441, 21.771], [3.525, 6.196, 16.095], [5.385, 2.445, 21.957], [8.395, 5.646, 19.648], [9.319, 3.952, 19.281], [7.396, 8.875, 17.944], [6.293, 1.583, 15.954], [4.987, 4.958, 16.58], [4.4, 9.29, 18.938], [7.977, 2.098, 12.712], [10.028, 4.051, 13.68], [6.487, 2.96, 14.663], [8.158, 6.392, 16.017], [4.926, 8.668, 13.351], [3.789, 9.732, 15.993], [7.687, 0.598, 16.044], [6.96, 10.188, 12.93], [0.168, 7.235, 12.352], [0.295, 8.982, 18.121], [4.63, 7.925, 16.551], [1.552, 9.884, 12.81], [8.214, 2.245, 19.534], [0.003, 6.152, 17.634], [0.789, 5.692, 13.032], [2.831, 4.98, 12.978], [4.602, 6.172, 19.095]]}, "structure_after_r2SCAN": {"cell_angstrom": [10.5, 10.5, 29.0], "elements": "O O O O O O O O Si O Si O O O Si O Si O O Si O Si O O Si Si Si O O O Si O O O Si O Si O O O Si O O O O O O O O Si Si Si Si O Si O O O O Si O O Si O Si O Si O O O Si Si Hf O O Hf Hf O O O O Hf O O O O O Hf O Hf O O O O Hf O O Hf O Hf O Hf O O O O O O Hf O O O O Hf Hf Hf O Hf O O Hf O O O Hf O Hf O O O Hf Hf O O Hf O Hf O O O Hf O Hf O O Ti O O O In O In O In O O Ti O O In In O O In O", "tags": "001010101101101100101000000111100101010101101000101000101111001110101011212122221212212111121121211212122211222212112122112122122122112111121211111111111111111111111", "positions_angstrom": [[5.346, 7.885, 5.541], [6.791, 5.822, 5.942], [7.252, 0.65, 10.515], [0.037, 2.566, 6.757], [8.764, 6.805, 11.603], [3.437, 4.273, 8.176], [0.097, 3.012, 11.922], [1.665, 0.792, 5.789], [5.386, 10.221, 13.039], [9.216, 9.782, 9.526], [1.586, 2.216, 6.551], [7.351, 5.177, 10.032], [-0.046, 8.439, 13.24], [2.336, 8.826, 7.287], [7.601, 10.085, 9.317], [1.677, 3.466, 9.879], [7.77, 0.373, 6.39], [4.191, 5.452, 5.917], [6.063, 6.577, 11.929], [1.474, 7.513, 7.764], [5.653, 3.147, 11.811], [8.383, 5.905, 6.211], [7.542, 0.557, 7.985], [5.347, 9.317, 7.737], [9.937, 8.491, 6.001], [5.214, 8.133, 8.852], [2.143, 9.734, 5.926], [10.092, 1.803, 9.707], [1.67, 7.792, 16.099], [4.059, 8.101, 9.953], [0.18, 7.798, 16.763], [5.153, 6.782, 7.937], [8.458, 3.424, 8.076], [3.166, 2.933, 12.552], [2.932, 2.97, 8.991], [4.594, 0.687, 11.986], [5.375, 6.476, 6.34], [5.127, 0.348, 14.504], [8.534, 5.994, 7.836], [1.946, 7.93, 11.716], [9.028, 3.075, 6.578], [9.464, 0.28, 11.887], [9.851, 4.549, 9.847], [8.937, 9.77, 6.09], [4.082, 6.327, 13.779], [9.098, 7.178, 5.464], [3.725, 9.862, 5.485], [1.899, 6.135, 6.984], [6.696, 8.692, 9.522], [8.52, 4.809, 8.946], [5.438, 7.158, 13.338], [2.922, 4.879, 6.745], [5.168, 9.394, 6.109], [10.449, 7.977, 7.455], [7.908, 0.674, 11.997], [0.84, 8.941, 5.222], [3.217, 5.767, 10.999], [1.172, 10.391, 10.706], [3.931, 3.162, 18.656], [10.17, 0.323, 10.374], [6.382, 10.398, 5.676], [2.355, 1.893, 7.937], [2.794, 7.212, 10.507], [4.004, 2.32, 10.001], [6.774, 3.275, 12.931], [8.192, 1.866, 5.882], [4.277, 2.272, 11.605], [2.261, 3.598, 5.953], [1.654, 7.212, 9.329], [8.988, 4.465, 5.726], [0.164, 3.206, 10.342], [7.456, 5.881, 11.5], [3.671, 2.582, 22.97], [6.34, 2.674, 17.527], [2.382, 4.335, 23.34], [2.41, 6.082, 19.244], [1.005, 4.334, 21.871], [-0.117, 9.585, 21.574], [7.663, 6.078, 21.38], [7.657, 9.579, 21.379], [2.242, 0.18, 14.302], [3.667, 9.582, 22.971], [2.217, 5.436, 17.362], [5.136, 6.083, 21.573], [4.822, 7.832, 23.392], [1.396, 4.384, 19.77], [2.409, 9.583, 21.388], [8.842, 10.069, 16.615], [1.946, 5.118, 14.846], [1.203, 1.389, 15.649], [10.121, 0.427, 15.446], [7.627, 7.831, 23.332], [0.462, 3.038, 14.846], [6.448, 7.943, 19.778], [1.004, 7.835, 21.872], [2.12, 0.172, 17.105], [2.376, 0.833, 23.342], [4.864, 1.203, 18.605], [1.64, 7.852, 19.571], [3.673, 6.082, 22.968], [4.59, 1.03, 16.679], [6.256, 4.334, 21.866], [3.236, 0.934, 19.59], [10.068, 7.835, 23.396], [4.823, 4.333, 23.393], [2.379, 7.835, 23.344], [9.301, 8.16, 15.844], [7.677, 4.645, 12.653], [8.916, 9.582, 22.963], [2.413, 6.086, 21.387], [-0.115, 2.585, 21.574], [5.132, 9.585, 21.576], [6.49, 4.493, 19.725], [8.918, 2.584, 22.964], [8.086, 9.215, 19.411], [0.626, 4.572, 16.297], [4.819, 0.834, 23.395], [5.347, 4.487, 17.985], [7.626, 0.835, 23.328], [10.066, 0.834, 23.392], [1.989, 2.541, 19.176], [6.471, 0.824, 19.725], [7.629, 4.336, 23.341], [1.186, 2.801, 17.293], [6.249, 0.834, 21.863], [7.66, 2.592, 21.38], [2.021, 9.817, 18.956], [-0.112, 6.086, 21.579], [10.07, 4.332, 23.394], [8.764, 0.494, 18.443], [1.002, 0.834, 21.87], [8.917, 6.082, 22.966], [9.292, 4.958, 15.216], [6.594, 7.133, 14.443], [6.252, 7.834, 21.862], [9.058, 7.568, 19.526], [5.429, 7.982, 18.018], [6.969, 6.094, 17.59], [0.867, 0.859, 19.699], [2.411, 2.58, 21.389], [3.295, 6.309, 15.761], [5.133, 2.585, 21.575], [8.134, 5.792, 19.287], [9.048, 4.099, 18.875], [7.169, 9.003, 17.55], [6.052, 1.734, 15.673], [4.726, 5.041, 16.242], [4.181, 9.439, 18.499], [7.908, 2.136, 12.706], [9.802, 4.07, 13.402], [6.233, 3.131, 14.44], [8.009, 6.48, 15.723], [4.851, 8.686, 13.041], [3.587, 9.848, 15.753], [7.495, 0.822, 15.781], [6.997, 10.164, 12.858], [0.046, 7.228, 12.026], [0.026, 9.102, 17.772], [4.434, 8.02, 16.176], [1.424, 9.824, 12.639], [7.973, 2.37, 19.129], [-0.242, 6.288, 17.265], [0.573, 5.641, 12.66], [2.628, 4.908, 12.76], [4.345, 6.307, 18.719]]}, "run_times": ["melt and quench of 2 cells with the learned potential PET-MAD, 64 runs (165 atoms): 2,012 to 5,506 s each on 4 vCPUs (AMD EPYC, Intel Xeon).", "r²SCAN relaxation, 127 runs (165 atoms): 102 to 1,129 s each on 16 vCPUs (AMD EPYC, Intel Xeon).", "HSE06 single point, 4 runs (165 atoms): 474 to 1,427 s each on 16 vCPUs (AMD EPYC, Intel Xeon)."]}